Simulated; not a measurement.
{"formula": "Mg2TeS", "space_group": "P3m1", "property": "point defect", "of": {"defect": "F on Te's site"}, "method": {"name": "r²SCAN+rVV10 supercell at one k-point, searched from several starting structures in PBEsol, corrected for its size, and set against HSE06's band edges", "program": "VASP 6.6.1, with our DFT code for the band edges and the permittivity, and pydefect 0.10.1 for the correction"}, "notes": ["Charges from +1 to −1 were calculated, in a supercell of 48 atoms whose images lie 11.0 Å apart. There, at one mean-value k-point, away from Γ, VASP relaxed eleven defect structures with PBEsol, and then, with r²SCAN+rVV10, the best at each charge that the defect held. A relaxation stops, often at its first step in the second functional, once it is predicted to gain under 4 meV more in the first or 8 meV in the second, and that gain is counted. One that runs out of steps may have up to 50 meV left. The size correction (after Kumagai and Oba) uses a static permittivity of 7.0 to 7.7 by axis.", "Only the nearest neighbours are listed, so longer bonds may be left out.", "The remaining notes are on the crystal's structure and ground state.", "The gap in r²SCAN+rVV10 is typically 20 to 30% too narrow, by our tests.", "With spin–orbit coupling a gap in r²SCAN+rVV10 is usually too narrow, so it needn't be nearer the real one than the gap without."], "caution": "Some of these results are doubtful; see the notes after them.", "structure": {"cell": {"a": 4.275, "c": 6.96}, "sites": [["Mg", "1a", 0, 0, 0], ["Mg", "1b", "1/3", "2/3", 0.4371], ["Te", "1a", 0, 0, 0.5984], ["S", "1b", "1/3", "2/3", 0.0867]], "relaxed_in": "r²SCAN+rVV10", "starting_structure": "a calculated one from the Open Quantum Materials Database"}, "values": {"host_band_gap_eV": 2.4, "stable_charges": [1, -1], "transition_levels": [{"charges": "+1/-1", "above_valence_band_eV": 2.17, "below_conduction_band_eV": 0.23}], "formation_energy_with_fermi_level_at_valence_band_top_eV": {"+1": -0.92, "-1": 3.43}, "formation_energy_with_fermi_level_in_mid_gap_eV": 0.28, "growth_for_these_energies": {"favours_the_defect": "most", "chemical_potentials_from_elements_at_0_K_eV": {"F": -5.81, "Te": -2.06}, "in_equilibrium_with": ["the phases into which the crystal would decompose, in its place", "elemental Mg", "solid MgTe from the Materials Project", "solid MgF₂ from the Materials Project"]}}, "ground_state": {"method": "r²SCAN+rVV10", "program": "our DFT code", "energy_above_hull_meV_per_atom": 91, "magnetic_order": "none"}, "notes_on_the_results": {"notes": ["Aligned by the mean electrostatic potential, HSE06's valence-band top lies 0.30 eV below r²SCAN+rVV10's, and its conduction-band bottom 0.03 eV above r²SCAN+rVV10's, whose gap is 2.07 eV with the supercell's settings. These values leave out spin–orbit coupling, which narrows the ground state's gap by 0.27 eV. Unless it is said below, a deep level stays put while those edges move, so its depth changes by that edge's shift.", "The level (+1/−1) takes more than one electron at once (negative U), and there the charge 0 lies 0.15 eV higher by a hydrogen-like estimate.", "At a charge of +1, it has 3 Mg at 2.07 Å, where Te had 4 Mg at 2.71 to 2.80 Å (of which 1 Mg is now 4.82 Å away), and lies 1.0 Å off the site, and one Mg atom has moved 1.0 Å away from the defect's site. At a charge of −1, it has 2 Mg at 1.88 to 2.01 Å, where Te had 4 Mg at 2.71 to 2.80 Å (of which 2 Mg are now 3.08 to 3.19 Å away), and lies 1.0 Å off the site, and one Mg atom has moved 0.9 Å towards the defect's site.", "These energies put the crystal 91 meV per atom above its competing phases of other formulas, so it is taken as level with them, which narrows the chemical potentials' range or fixes them.", "F₂ is taken as no richer than at 1000 K and 1 bar, and all else is at 0 K. With the Fermi level less than 0.92 eV above the valence-band top its energy is below zero, so it would form until it had pushed the Fermi level back. No growth is in equilibrium with so unstable a crystal. Its own atoms' chemical potentials are on average 0.09 eV higher than those that are used, and one element's may be many times that, which would shift the formation energies, but not the levels.", "The remaining notes are on the crystal's structure and ground state.", "Another structure of this formula, one from Alexandria in space group I-42d, lies 35 meV per atom below the crystal."], "on_the_method": {"known_error": "Twenty donors' levels were 0.15 eV from measured ones on average, but the seven deeper than 0.1 eV were 0.4 off and the worst 1.4; formation energies were 0.5 eV off for Schottky and Frenkel pairs, nearly all in halides, and a like calculation of neutral oxygen vacancies was 0.8 eV off."}}, "run_times": {"this_property": ["Our DFT code, r²SCAN single point, 2 runs (4 atoms): 9 s (108 k-points) and 10 s (450 k-points) on 4 vCPUs (AMD EPYC).", "Our DFT code, r²SCAN single point with band energies, 2 runs (4 atoms, 108 k-points): 6 s (bands at 3 k-points) and 11 s (bands at 69 k-points) on 4 vCPUs (AMD EPYC).", "Our DFT code, HSE06 single point (4 atoms, 108 k-points): 23 s on 16 vCPUs (Intel Xeon).", "Our DFT code, r²SCAN single point with band energies (4 atoms, 240 k-points, bands at 4 k-points): 4 s on 4 vCPUs (Intel Xeon).", "Our DFT code, r²SCAN DFPT Γ-point phonons, permittivity and Born charges with their ground state (4 atoms, 196 k-points, further k-points of its own for the field's response): 49 s on 4 vCPUs (Intel Xeon).", "pydefect, finite-size charge corrections, 10 runs: 1 to 3 s each on 4 vCPUs (AMD EPYC), summing to 21 s.", "Its runs, timed or not, include those on the perfect crystal, and any on an element, but not those behind its hull of competing phases."]}}